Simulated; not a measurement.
{"material": "Pm-3m Sc₃InN(111) on I4/mcm CoSn₂(100)", "family": "joints between two conductors", "design": {"substrate": "CoSn2", "film": "Sc3InN", "fit": 1}, "method": "One abrupt interface between two stoichiometric slabs in vacuum, at 0 K, with the film strained to the substrate. Indices are on the axes of each space group's standard setting. Each crystal was relaxed beforehand in r²SCAN+rVV10 in VASP. The learned potential PET-MAD ranked its faces and endings, and with D3 chose the arrangement, and but for magnetic metals and some other magnets set the film's thinning and inner displacements and each slab's far face, which DFT holds as they are. r²SCAN+rVV10 in our DFT code (PAW, 480 eV, dipole correction) relaxed up to 6 Å on each side of the interface, and the same atoms of each slab alone, for up to three pairs of endings. The values are those of the pair with the highest work of separation less the cost of its two cuts, which is the potential's less what the bare slabs gain in DFT.", "check_against_measurements": {"summary": "The works were compared with published values for 30 pairs. The 6 pairs of solid elements, whose values rest on estimated surface energies, were 0.27 J/m² off (root mean square), but the 24 of a metal on a carbide, nitride or boride, mostly measured as liquid drops and then raised by 28% (the median by which the solid metals' calculated surface energies exceed their liquids' measured surface tensions), were 1.3 J/m² too high on average, and their differences hardly beat predicting none (1.15 against 1.26 J/m²). The work functions of 41 faces, nearly all of elements, were 0.31 eV off, and 0.11 eV too low on average. Works between other compounds, and the distance, are unchecked. About a fifth of the library was added after this comparison: most of its magnets, ordered alloys and semimetals, every crystal of over 24 atoms, and those with Pr, Nd or a noble gas.", "properties": {"work of separation": {"bar": "missed, with an error in a change of 1.18 J/m², against a bar of 0.45 and 1.44 for predicting no change", "least_change_taken_as_resolved": "1.45 J/m²"}, "contact potential": {"bar": "missed, with an error in a change of 0.41 eV, against a bar of 0.30 and 0.82 for predicting no change", "least_change_taken_as_resolved": "0.45 eV"}}}, "warnings": ["Nothing tests how far the two crystals would react in time, or whether this interface could be grown. Other faces, endings or oxygen contents can give very different values."], "substrate": {"formula": "CoSn2", "space_group": "I4/mcm", "lattice_lengths_A": [6.29, 6.29, 5.416], "face": "(100)", "cells_in_the_ending": 1, "outer_planes_before_relaxing": "Sn₂, Co₂ at 1.0 Å, Sn₂ at 2.1 Å", "on_the_relaxed_bare_face": "each element's outermost atom lies at a depth of 0.0 Å for Sn and 1.4 Å for Co", "bare_work_function_eV": 4.42}, "film": {"formula": "Sc3InN", "space_group": "Pm-3m", "lattice_lengths_A": [4.453, 4.453, 4.453], "face": "(111)", "cells_in_the_ending": 1, "outer_planes_before_relaxing": "Sc₃In, N at 1.3 Å, Sc₃In at 2.6 Å", "on_the_relaxed_bare_face": "each element's outermost atom lies at a depth of 0.0 Å for Sc, 0.0 Å for In and 1.4 Å for N", "note": "The lattice lengths are the unstrained crystal's, and the bare levels the strained film's.", "bare_work_function_eV": 4.02}, "fit": "2 cells of Sc₃InN(111) on 2 of CoSn₂(100), with [10-1] along [010], in 68.1 Å² and 98 atoms; the film is strained by −0.1% and −0.7% in the plane and +0.3% along its normal", "values": {"work_of_separation_J_per_m2": 1.99, "shortest_distance_across_A": 2.85, "contact_potential_eV": -0.4}, "standard_errors": {}, "definitions": {"work_of_separation_J_per_m2": "The energy to part the interface into two relaxed slabs, with the film still strained.", "shortest_distance_across_A": "The shortest distance between an atom of the substrate and one of the film.", "contact_potential_eV": "The film's work function less the substrate's, on the bare faces that join."}, "search": ["the learned potential PET-MAD, with D3's dispersion, relaxed 32 placings of 2 pairs of endings, and has a work of separation of 2.13 J/m² for this one", "CoSn₂ ends, before relaxing and in one cell of its face, in Sn₂, Co₂ at 1.0 Å, Sn₂ at 2.1 Å", "Sc₃InN ends, before relaxing and in one cell of its face, in Sc₃In, N at 1.3 Å, Sc₃In at 2.6 Å"], "other_endings": ["in the same DFT with Sc₃InN ending in N, Sc₃In at 1.3 Å, N at 2.6 Å, which ranks 0.47 J/m² behind: contact potential +0.13 eV and work of separation 1.55 J/m², with a bare work function of 4.56 eV for Sc₃InN and N–Sn nearest across (its joined cell's furthest atom, of Sn, moved 0.47 Å)"], "bonding": "shortest distance across 2.85 Å (Sc–Sn, the film's atom first); contacts within 1.17 times their covalent radii and 0.7 Å of both atoms' shortest: Sc–Sn 14.7 per nm² at 2.85–3.06 Å, In–Sn 2.9 per nm² at 2.86–2.88 Å, Sc–Co 2.9 per nm² at 3.34–3.36 Å", "structure": {"cell_A": [[0.0, 6.29, 0.0], [-10.831, 0.0, 0.0], [0.0, 0.0, 38.4]], "symbols": "Sn Sn Co Co Sn Sn Sn Sn Co Co Sn Sn Sn Sn Co Co Sn Sn Sn Sn Co Co Sn Sn Sn Sn Co Co Sn Sn Sn Sn Co Co Sn Sn Sn Sn Co Co Sn Sn Sn Sn Co Co Sn Sn N Sc Sc Sc In N Sc Sc Sc In N Sc Sc Sc In N Sc Sc Sc In N Sc Sc Sc In N Sc Sc Sc In N Sc Sc Sc In N Sc Sc Sc In N Sc Sc Sc In N Sc Sc Sc In", "substrate_atoms": 48, "positions_from_the_learned_potential_A": [[-2.71, 4.79, 6.74], [-5.42, 1.49, 6.73], [-4.07, 3.14, 8.1], [-1.36, 3.14, 8.1], [-2.71, 1.0, 8.61], [-5.42, 5.28, 8.61], [-5.42, 2.02, 9.97], [-2.71, 4.26, 9.96], [-1.35, 6.29, 10.96], [-4.06, 6.29, 10.96], [-0.0, 4.19, 11.99], [-2.71, 2.1, 11.99], [-2.71, 5.24, 13.03], [-5.42, 1.05, 13.03], [-4.06, 3.15, 14.12], [-1.36, 3.14, 14.11], [-2.71, 1.06, 15.08], [-5.42, 5.23, 15.09], [-5.45, 2.1, 16.31], [-2.68, 4.21, 16.3], [-1.36, 0.0, 17.08], [-4.06, 0.01, 17.04], [-10.7, 4.42, 18.09], [-2.78, 1.89, 18.2], [-8.12, 4.79, 6.74], [-0.0, 1.49, 6.73], [-9.48, 3.14, 8.1], [-6.77, 3.14, 8.1], [-8.13, 1.0, 8.61], [-0.0, 5.28, 8.61], [-0.0, 2.02, 9.97], [-8.13, 4.26, 9.96], [-6.77, 6.29, 10.96], [-9.48, 6.29, 10.96], [-5.42, 4.19, 11.99], [-8.12, 2.1, 11.99], [-8.12, 5.24, 13.03], [-10.83, 1.05, 13.03], [-9.48, 3.14, 14.07], [-6.76, 3.15, 14.12], [-8.1, 1.08, 15.06], [-0.02, 5.21, 15.04], [-0.03, 2.08, 16.28], [-8.09, 4.2, 16.31], [-6.77, 0.01, 17.11], [-9.48, 6.28, 16.92], [-5.33, 4.42, 18.21], [-8.3, 1.83, 18.15], [-1.32, 1.61, 31.67], [-0.44, 0.07, 30.87], [-8.51, 4.75, 30.87], [-0.44, 3.15, 30.87], [-8.54, 1.61, 30.65], [-10.35, 4.75, 29.46], [-9.44, 3.19, 28.22], [-1.32, 4.76, 28.22], [-9.44, 0.04, 28.22], [-1.32, 1.61, 28.13], [-8.54, 1.61, 26.89], [-7.64, 0.04, 25.62], [-10.35, 1.61, 25.62], [-7.64, 3.19, 25.62], [-10.35, 4.76, 25.62], [-1.32, 1.62, 24.34], [-0.37, 0.07, 23.02], [-8.55, 4.79, 23.02], [-0.44, 3.23, 23.1], [-8.53, 1.61, 23.04], [-10.37, 4.78, 21.77], [-9.5, 3.17, 20.57], [-1.35, 4.77, 20.54], [-9.5, 6.22, 20.13], [-1.28, 1.61, 20.64], [-6.74, 4.75, 31.67], [-5.86, 3.21, 30.87], [-3.1, 1.61, 30.87], [-5.85, 0.01, 30.87], [-3.13, 4.75, 30.65], [-4.93, 1.61, 29.46], [-4.03, 0.04, 28.22], [-6.73, 1.61, 28.22], [-4.03, 3.18, 28.22], [-6.74, 4.76, 28.13], [-3.13, 4.76, 26.89], [-2.22, 3.19, 25.62], [-4.93, 4.76, 25.62], [-2.22, 0.04, 25.62], [-4.93, 1.61, 25.62], [-6.74, 4.75, 24.34], [-5.85, 3.14, 23.1], [-3.13, 1.57, 23.05], [-5.79, 0.01, 23.03], [-3.13, 4.76, 23.05], [-4.92, 1.58, 21.76], [-4.09, 0.09, 20.21], [-6.7, 1.61, 20.52], [-4.04, 3.2, 20.63], [-6.81, 4.77, 20.64]], "relaxed_positions_A": [[-2.71, 4.79, 6.74], [-5.42, 1.49, 6.73], [-4.07, 3.14, 8.1], [-1.36, 3.14, 8.1], [-2.71, 1.0, 8.61], [-5.42, 5.28, 8.61], [-5.42, 2.02, 9.97], [-2.71, 4.26, 9.96], [-1.35, 6.29, 10.96], [-4.06, 6.29, 10.96], [0.0, 4.19, 11.99], [-2.71, 2.1, 11.99], [-2.71, 5.24, 13.03], [-5.42, 1.05, 13.03], [-4.06, 3.14, 14.13], [-1.36, 3.13, 14.13], [-2.71, 1.07, 15.09], [-5.41, 5.22, 15.09], [-5.44, 2.12, 16.36], [-2.68, 4.18, 16.37], [-1.34, -0.02, 17.07], [-4.07, 0.0, 17.02], [-10.66, 4.46, 18.14], [-2.8, 1.8, 18.26], [-8.12, 4.79, 6.74], [-0.0, 1.49, 6.73], [-9.48, 3.14, 8.1], [-6.77, 3.14, 8.1], [-8.13, 1.0, 8.61], [-0.0, 5.28, 8.61], [-0.0, 2.02, 9.97], [-8.13, 4.26, 9.96], [-6.77, 6.29, 10.96], [-9.48, 6.29, 10.96], [-5.42, 4.19, 11.99], [-8.12, 2.1, 11.99], [-8.12, 5.24, 13.03], [-10.83, 1.05, 13.03], [-9.48, 3.14, 14.09], [-6.77, 3.16, 14.14], [-8.09, 1.1, 15.07], [-0.02, 5.19, 15.05], [-0.04, 2.09, 16.32], [-8.06, 4.2, 16.34], [-6.75, 0.03, 17.09], [-9.48, 6.29, 16.9], [-5.31, 4.48, 18.29], [-8.33, 1.79, 18.19], [-1.34, 1.61, 31.74], [-0.45, 0.07, 30.93], [-8.53, 4.75, 30.93], [-0.45, 3.15, 30.93], [-8.56, 1.61, 30.72], [-10.36, 4.76, 29.52], [-9.46, 3.19, 28.28], [-1.33, 4.76, 28.28], [-9.46, 0.04, 28.29], [-1.34, 1.61, 28.2], [-8.55, 1.61, 26.95], [-7.65, 0.04, 25.69], [-10.36, 1.62, 25.69], [-7.65, 3.19, 25.69], [-10.36, 4.76, 25.69], [-1.33, 1.62, 24.41], [-0.41, 0.06, 23.08], [-8.57, 4.78, 23.09], [-0.45, 3.23, 23.13], [-8.55, 1.61, 23.07], [-10.38, 4.78, 21.82], [-9.49, 3.19, 20.6], [-1.35, 4.77, 20.55], [-9.5, 6.23, 20.27], [-1.26, 1.62, 20.69], [-6.75, 4.76, 31.74], [-5.87, 3.21, 30.93], [-3.11, 1.61, 30.93], [-5.87, 0.01, 30.93], [-3.14, 4.76, 30.72], [-4.94, 1.61, 29.52], [-4.04, 0.04, 28.28], [-6.75, 1.61, 28.28], [-4.04, 3.19, 28.29], [-6.75, 4.76, 28.2], [-3.14, 4.76, 26.95], [-2.24, 3.19, 25.69], [-4.95, 4.76, 25.69], [-2.24, 0.04, 25.69], [-4.95, 1.62, 25.69], [-6.75, 4.76, 24.41], [-5.86, 3.16, 23.13], [-3.14, 1.59, 23.12], [-5.83, 0.02, 23.09], [-3.15, 4.77, 23.1], [-4.93, 1.6, 21.84], [-4.07, 0.07, 20.37], [-6.65, 1.62, 20.49], [-4.02, 3.18, 20.65], [-6.82, 4.76, 20.69]], "largest_force_eV_per_A": 0.024}, "run_times": ["structure search with the learned potential PET-MAD and D3 (98 atoms): 191 s on 16 vCPUs (AMD EPYC).", "r²SCAN+rVV10 relaxation of a slab in our DFT code, 5 runs (48 to 98 atoms): 81 to 575 s each on 16 vCPUs (Intel Xeon).", "r²SCAN+rVV10 single point of a slab in our DFT code, 5 runs (48 to 98 atoms): 78 to 409 s each on 16 vCPUs (Intel Xeon)."]}